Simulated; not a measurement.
{"formula": "HfMn2", "space_group": "P6_3/mmc", "property": "relaxed structure and ground state", "method": {"name": "PBE", "program": "dft", "in_general": "The crystal is relaxed with density functional theory in a plane-wave PAW code, using PBE, a GGA functional, with spin. DFT starts from a learned potential's guess (PET-MAD or PET-OMat) where that lies near the starting structure, and from the starting structure too where the guess goes far. A few collinear magnetic orders are tried wherever a moment survives, and the relaxation keeps the starting symmetry unless such an order lowers it. All this is at 0 K, for perfectly ordered crystals, without zero-point energy, spin–orbit coupling, a Hubbard U or long-range dispersion forces."}, "structure": {"cell": {"a": 4.896, "c": 8.153}, "sites": [["Hf", "4f", "1/3", "2/3", 0.0637], ["Mn", "2a", 0, 0, 0], ["Mn", "6h", 0.8294, 0.6588, 0.25]], "relaxed_in": "PBE", "starting_structure": "a measured one from the Crystallography Open Database", "before_relaxation": {"space_group": "P6_3/mmc", "cell": {"a": 4.995, "c": 8.213}, "sites": [["Hf", "4f", "1/3", "2/3", 0.063], ["Mn", "2a", 0, 0, 0], ["Mn", "6h", 0.833, 0.666, 0.25]]}}, "values": {"volume_Å3_per_atom": 14.11, "density_g_per_cm3": 11.32, "formation_energy_eV_per_atom": -0.239, "band_gap_eV": 0.0, "magnetic_order": "ferromagnetic", "net_spin_moment_μB_per_formula_unit": 1.16, "largest_atomic_spin_moment_μB": 1.13}, "measured": ["Measured at an unlisted temperature: a = 4.995 Å and c = 8.213 Å (Wernick and Haszko, Journal of Physics and Chemistry of Solids 18, 207, 1961; COD 1523075). The relaxed volume is 4.6% smaller. In the measured cell, the relaxed fractional coordinates put every atom within 0.04 Å of its measured place."], "notes_on_the_results": {"notes": ["Relaxed HfMn₂: space group P6_3/mmc, 12 atoms in the primitive cell, 14.11 Å³ per atom, 11.32 g/cm³", "Neighbours: Hf has 12 Mn (3 at 2.87, 6 at 2.88 and 3 at 2.91 Å) and 4 Hf (3 at 3.01 and 1 at 3.04 Å). Mn1 has 6 Mn at 2.50 Å and 6 Hf at 2.87 Å [icosahedron]. Mn2 has 6 Mn (2 at 2.39, 2 at 2.50 and 2 at 2.51 Å) and 6 Hf (4 at 2.88 and 2 at 2.91 Å) [icosahedron].", "Formation energy: −0.239 eV per atom, from hcp Hf (space group P6_3/mmc) and α-Mn (space group I-43m, taken as ferrimagnetic, unlike the real metal).", "Magnetism: undecided, since the lowest states are too close to rank with confidence. One has opposed spins and no net moment, and the results here are for another, which is ferromagnetic, with a net moment of 1.16 μB per formula unit (μ₀M = 0.320 T). The moments within atomic spheres, whose radii are about 0.4 of each atom's shortest bond and so grow with it, are Hf −0.11, Mn1 1.13, Mn2 0.51 μB.", "This is the lowest state found from 30 collinear starts. On the structure relaxed from parallel spins, rougher runs with fewer k-points give the states these energies in meV per Mn, by the share of pairs that are opposed: parallel, 0; all of Mn1–Mn1 at 4.08 Å and 2/3 at 4.90 Å (1.4 μB on only 1/4 of the Mn), +4.0; 2/3 of Mn2–Mn2 at 2.39 Å, none of Mn1–Mn1 at 4.08 Å and 2/3 at 4.90 Å (0.2 to 1.0 μB on Mn), +8.2. With each relaxed and with the full k-points, the best other state lies 1.9 meV per Mn higher. The list leaves out further states, from +8.3 up.", "Band gap (PBE): none, so it is a metal. The density of states at the Fermi level, averaged over about 0.1 eV, is 1.20 per eV per atom. Its spin polarisation is 39%, in favour of the majority spin."]}, "run_times": {"this_calculation": ["PBE single point, 15 runs (12 atoms): from 7 s (245 k-points, light settings) to 1.7 min (600 k-points, spin-polarised) on 4 vCPUs, summing to 10 min.", "PBE single point, 5 runs (spin-polarised): from 24 s (24 atoms, 160 k-points, light settings) to 2.0 min (24 atoms, 300 k-points) on 16 vCPUs, summing to 5.5 min.", "PBE relaxation, 3 runs (spin-polarised): from 8 s (12 atoms, 320 k-points, 5 steps) to 2.0 min (24 atoms, 128 k-points, 5 steps) on 16 vCPUs, summing to 2.7 min.", "PBE single point, 14 runs (12 atoms, 245 k-points, spin-polarised, light settings): 36 s to 14 min each on 4 vCPUs, summing to 47 min.", "PBE single point, 8 runs (spin-polarised, light settings): from 65 s (12 atoms, 245 k-points) to 8.1 min (24 atoms, 160 k-points) on 16 vCPUs, summing to 27 min.", "PBE relaxation (12 atoms, 320 k-points, spin-polarised, 10 steps): 3.1 min on 16 vCPUs (AMD EPYC).", "PBE single point with band energies (12 atoms, 600 k-points, bands at 128 k-points, spin-polarised): 30 s on 16 vCPUs (Intel Xeon).", "Together these used 14 vCPU-hours."]}}